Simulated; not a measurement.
{"material": "amorphous SiO₂/largely crystalline HfO₂ with an oxide layer of 50% La and 50% Na, at 10.9×10¹⁴ cations/cm²", "family": "thinner and thicker dipole layers between amorphous silica and largely crystalline hafnia", "design": {"dopant": "Na", "codopant": "La", "share": 50, "cations": 12}, "added_cations_1e14_per_cm2": {"La": 5.44, "Na": 5.44}, "method": "Learned potentials made this structure. NEP89 quenched the two films, and PET-MAD relaxed them, and then, with every mass set to 25 u, melted the middle of the stack at 5000 K, held it at 3200 K for 4.5 ps, cooled it to 1400 K in 9 ps and then to 100 K, and relaxed it. r²SCAN at 500 eV (PAW, Γ point, dipole correction) then relaxed it for up to 12 steps, towards 0.12 eV/Å. Atoms tagged 0 stayed where the potentials put them, and those tagged 2 moved as one body. The undoped stacks' and crystalline oxides' values were calculated beforehand in the DFT code, with the same PAW files. A threshold shift is the vacuum step of a blank, which is the same stack with a layer of HfO₂, less this stack's. The blank's layer has as many cations as this one. What HSE06 adds to the blank is taken from a blank with eight. No cell was tested for whether bonds still join the silica to the hafnia.", "check_against_measurements": "At this dose the method failed its check. With La, Al and Y, mean shifts from the blank were 0.37 V off, where predicting no shift gives 0.29, though the three came out in the measured order. From the stack with no layer, which wasn't the check's zero, they were 0.20 V off. The measured values were interpolated or scaled from other doses, and the other elements and quantities are unchecked at this one. Measured with La alone, in other stacks: −55 mV for each 10¹⁴/cm² (Suarez-Segovia et al., IEEE Electron Device Letters), and −0.35 V from a cap of unknown dose (Sato et al., VLSI Symposium 2008). No measured shift was compared for Na.", "limits": "There is no silicon channel, gate metal or fixed charge, and the layer was put at the interface by hand. The potentials have no explicit long-range electrostatics. PET-MAD's energies favour large dipoles more than r²SCAN's do, so it probably exaggerates differences between layers. The slab's free faces can set its gap. The melt's height is fixed by an assumed volume for each oxide, which the added thickness mostly repeats.", "note": "This is one small glass. Its step scatters from glass to glass by 0.6 to 1.2 V, depending on the layer, so only the mean of many is a prediction. A state's shares are as the DFT code divides it among the atoms, and another division would give other shares.", "zero_of_the_shifts": "The blank only adds HfO₂ to HfO₂, which should shift nothing, yet its vacuum step lies 0.41 ± 0.05 V from that of the stack with no layer, for an unknown cause. So the zero of these shifts is unsure by about that much, and those from the blank were mostly more negative than the measured ones.", "threshold_shift_of_all_cells_V": {"mean": -1.613, "standard_error": 0.081, "cells": 126, "mean_from_the_stack_with_no_layer": -1.198}, "r2SCAN": {"vacuum_step_hafnia_less_silica_eV": -0.437, "slab_gap_eV": 4.292, "highest_filled_state_shares": {"O": 0.94, "Si": 0.03, "Hf": 0.01, "Na": 0.01, "La": 0.02}, "lowest_empty_state_shares": {"O": 0.55, "Si": 0.06, "Hf": 0.13, "Na": 0.1, "La": 0.16}, "threshold_shift_V": -1.422, "largest_force_left_eV_per_angstrom": 0.077, "dopants": {"La": {"effective_coordination_number": 5.03, "oxygen_bond_angstrom": 2.389, "share_of_its_oxygens_on_Si": 0.4, "share_of_its_oxygens_on_Hf": 0.6}, "Na": {"effective_coordination_number": 3.56, "oxygen_bond_angstrom": 2.289, "share_of_its_oxygens_on_Si": 0.71, "share_of_its_oxygens_on_Hf": 0.18}}, "Si_O_Si_bridges": 40, "oxygens_on_one_Si": 15, "O_O_bonds": 0}, "structure_from_the_learned_potentials": {"cell_angstrom": [10.5, 10.5, 30.0], "elements": "O Si O O O O Si O O O Si O O Si O O Si Si Si O O Si O O O Si Si O Si O O O Si O O Si Si O O Si O Si O Si O O O O Si Si O O Si O O Si O O Si O O O O O O O Si O O O Si O O O Hf O O O O O Hf O O Hf O O Hf O O O Hf O O O Hf O O O Hf O Hf O O O O O O O O O O O Hf O O Hf Hf Hf O O Hf O O Hf Hf Hf Hf Hf Hf Hf O O O Hf Hf Hf O O O O O O Hf O O O Na La La La O O O O La La Na O Na La O Na Na O O O O Na", "tags": "010010001011001101110100101100110100100110001000000100100001011101101111112212221112112212212112212111222112122222112122222121222111111121111212111111111111111111111111", "positions_angstrom": [[7.891, 5.193, 6.333], [9.29, 1.38, 10.797], [6.822, 0.282, 8.063], [1.609, 0.13, 8.013], [2.393, 0.961, 10.038], [0.536, 1.276, 5.892], [8.693, 3.921, 6.997], [8.406, 7.182, 8.034], [6.305, 2.288, 16.261], [0.491, 7.145, 7.927], [8.362, 5.07, 9.936], [7.938, 1.638, 9.838], [2.058, 3.404, 5.383], [9.74, 7.282, 8.973], [9.694, 6.044, 10.035], [7.026, 9.048, 10.021], [4.563, 2.6, 8.272], [5.697, 3.729, 15.816], [2.933, 5.046, 15.394], [7.038, 5.988, 9.784], [5.439, 8.671, 7.766], [9.879, 8.916, 11.472], [3.94, 5.146, 5.244], [1.858, 6.798, 5.654], [2.379, 6.122, 10.057], [4.308, 0.776, 5.943], [5.832, 6.351, 10.81], [3.155, 9.582, 11.705], [6.03, 9.64, 8.917], [7.02, 7.79, 5.86], [6.421, 10.364, 12.337], [6.29, 3.959, 14.303], [7.302, 1.797, 8.329], [9.92, 8.57, 9.864], [4.41, 7.724, 5.498], [0.564, 7.515, 6.33], [6.939, 9.037, 11.669], [9.622, 7.086, 5.702], [4.414, 2.258, 5.194], [3.065, 2.296, 10.979], [7.063, 7.503, 15.43], [1.221, 1.483, 8.816], [6.127, 2.892, 8.369], [3.434, 6.524, 5.98], [2.368, 5.222, 13.889], [3.928, 3.719, 7.317], [5.436, 10.142, 5.586], [4.317, 1.161, 7.535], [8.194, 6.815, 6.454], [3.628, 3.622, 5.728], [8.135, 2.38, 7.045], [0.444, 8.183, 12.387], [0.884, 2.815, 6.312], [3.536, 6.479, 7.59], [10.384, 1.845, 9.6], [1.424, 10.497, 6.392], [8.848, 4.271, 8.558], [2.868, 0.084, 5.655], [5.616, 8.594, 6.149], [8.182, 4.226, 11.241], [0.703, 9.109, 6.073], [6.162, 7.57, 11.93], [1.806, 3.208, 11.242], [4.788, 10.319, 9.717], [10.112, 3.799, 6.224], [3.957, 2.875, 9.715], [3.291, 7.015, 9.127], [1.507, 2.741, 7.828], [4.742, 7.044, 9.873], [8.435, 8.551, 12.156], [3.297, 9.863, 10.182], [2.831, 8.624, 9.215], [5.206, 8.653, 19.041], [1.216, 1.044, 19.041], [10.094, 0.607, 23.276], [8.347, 9.99, 22.99], [3.069, 0.939, 21.097], [6.595, 9.668, 24.801], [8.346, 7.267, 22.797], [8.342, 2.017, 22.79], [7.73, 1.376, 17.374], [4.721, 3.517, 19.043], [8.19, 0.931, 19.326], [4.844, 8.521, 24.378], [0.861, 8.817, 19.316], [8.58, 8.88, 19.487], [1.343, 8.523, 24.382], [1.343, 4.744, 22.992], [3.185, 8.685, 17.168], [4.844, 9.992, 22.987], [8.343, 3.268, 24.376], [6.879, 10.116, 17.504], [8.344, 4.742, 22.99], [4.032, 3.862, 15.664], [8.194, 7.251, 20.634], [3.095, 1.976, 24.746], [3.098, 7.227, 24.754], [6.595, 0.868, 21.231], [6.594, 5.856, 23.281], [3.163, 8.56, 20.741], [10.065, 10.383, 19.14], [10.095, 0.811, 21.08], [4.842, 4.743, 22.991], [6.591, 7.228, 24.749], [6.593, 1.976, 24.744], [3.097, 6.069, 21.144], [6.628, 3.407, 20.707], [4.84, 7.268, 22.794], [6.53, 6.014, 21.069], [4.842, 2.017, 22.79], [10.09, 1.975, 24.749], [1.343, 9.992, 22.989], [3.093, 0.607, 23.275], [1.34, 7.27, 22.8], [3.13, 3.412, 21.062], [8.315, 2.334, 20.747], [8.345, 8.52, 24.38], [3.186, 4.717, 19.565], [3.092, 9.669, 24.802], [1.34, 2.019, 22.792], [4.842, 3.268, 24.376], [10.096, 9.667, 24.805], [10.091, 7.225, 24.758], [1.489, 7.447, 20.666], [10.093, 5.858, 23.284], [1.375, 2.26, 20.645], [1.342, 3.27, 24.378], [6.596, 0.605, 23.274], [3.092, 5.858, 23.283], [6.646, 9.98, 19.624], [1.738, 6.294, 18.958], [6.153, 4.874, 16.915], [5.113, 0.849, 19.215], [6.49, 4.674, 19.037], [4.892, 7.43, 20.665], [4.85, 2.18, 20.681], [6.593, 4.416, 24.804], [6.597, 8.548, 21.088], [8.057, 6.054, 18.976], [10.11, 6.453, 20.973], [4.803, 6.087, 19.044], [10.093, 4.415, 24.806], [1.952, 7.178, 17.129], [3.092, 4.416, 24.806], [0.306, 7.696, 16.274], [5.5, 5.108, 11.763], [10.333, 3.681, 12.573], [7.205, 6.077, 13.743], [5.458, 7.528, 16.955], [10.108, 4.724, 18.692], [8.878, 2.045, 12.171], [4.143, 2.042, 12.119], [9.98, 0.009, 11.278], [10.001, 3.41, 20.599], [3.137, 10.133, 18.963], [6.565, 2.714, 12.163], [1.028, 4.55, 9.504], [9.516, 0.472, 17.223], [3.274, 4.826, 11.902], [0.429, 6.671, 14.186], [3.573, 6.5, 15.872], [4.362, 0.076, 13.19], [2.42, 7.592, 11.743], [9.315, 5.393, 13.811], [8.054, 3.296, 18.47], [1.616, 5.148, 16.389], [1.58, 3.643, 19.069], [8.723, 8.748, 16.562]]}, "structure_after_r2SCAN": {"cell_angstrom": [10.5, 10.5, 30.0], "elements": "O Si O O O O Si O O O Si O O Si O O Si Si Si O O Si O O O Si Si O Si O O O Si O O Si Si O O Si O Si O Si O O O O Si Si O O Si O O Si O O Si O O O O O O O Si O O O Si O O O Hf O O O O O Hf O O Hf O O Hf O O O Hf O O O Hf O O O Hf O Hf O O O O O O O O O O O Hf O O Hf Hf Hf O O Hf O O Hf Hf Hf Hf Hf Hf Hf O O O Hf Hf Hf O O O O O O Hf O O O Na La La La O O O O La La Na O Na La O Na Na O O O O Na", "tags": "010010001011001101110100101100110100100110001000000100100001011101101111112212221112112212212112212111222112122222112122222121222111111121111212111111111111111111111111", "positions_angstrom": [[7.891, 5.193, 6.333], [9.293, 1.379, 10.794], [6.822, 0.282, 8.063], [1.609, 0.13, 8.013], [2.391, 0.927, 10.04], [0.536, 1.276, 5.892], [8.693, 3.921, 6.997], [8.406, 7.182, 8.034], [6.349, 2.357, 16.189], [0.491, 7.145, 7.927], [8.35, 5.076, 9.928], [7.947, 1.643, 9.829], [2.058, 3.404, 5.383], [9.74, 7.282, 8.973], [9.672, 6.06, 10.039], [7.041, 9.026, 9.991], [4.563, 2.6, 8.272], [5.784, 3.802, 15.731], [3.086, 5.209, 15.262], [7.006, 5.951, 9.719], [5.439, 8.671, 7.766], [9.928, 8.907, 11.431], [3.94, 5.146, 5.244], [1.858, 6.798, 5.654], [2.332, 6.12, 10.037], [4.308, 0.776, 5.943], [5.827, 6.314, 10.78], [3.183, 9.547, 11.696], [6.03, 9.64, 8.917], [7.02, 7.79, 5.86], [6.47, 10.304, 12.321], [6.368, 3.974, 14.202], [7.302, 1.797, 8.329], [9.939, 8.597, 9.819], [4.41, 7.724, 5.498], [0.564, 7.515, 6.33], [6.984, 8.985, 11.64], [9.622, 7.086, 5.702], [4.414, 2.258, 5.194], [3.062, 2.244, 10.982], [7.223, 7.632, 15.262], [1.221, 1.483, 8.816], [6.127, 2.892, 8.369], [3.434, 6.524, 5.98], [2.554, 5.411, 13.744], [3.928, 3.719, 7.317], [5.436, 10.142, 5.586], [4.317, 1.161, 7.535], [8.194, 6.815, 6.454], [3.628, 3.622, 5.728], [8.135, 2.38, 7.045], [0.528, 8.182, 12.303], [0.884, 2.815, 6.312], [3.536, 6.479, 7.59], [10.387, 1.848, 9.6], [1.424, 10.497, 6.392], [8.848, 4.271, 8.558], [2.868, 0.084, 5.655], [5.616, 8.594, 6.149], [8.192, 4.268, 11.259], [0.703, 9.109, 6.073], [6.204, 7.521, 11.89], [1.803, 3.157, 11.256], [4.788, 10.313, 9.714], [10.112, 3.799, 6.224], [3.936, 2.85, 9.711], [3.264, 7.008, 9.124], [1.507, 2.741, 7.828], [4.705, 7.031, 9.896], [8.488, 8.488, 12.094], [3.299, 9.839, 10.176], [2.832, 8.621, 9.189], [5.345, 8.779, 18.927], [1.364, 1.15, 18.888], [10.244, 0.693, 23.122], [8.496, 10.077, 22.836], [3.228, 1.04, 20.94], [6.744, 9.755, 24.647], [8.495, 7.354, 22.643], [8.492, 2.104, 22.636], [7.846, 1.448, 17.237], [4.883, 3.628, 18.896], [8.338, 1.038, 19.165], [4.993, 8.608, 24.224], [1.024, 8.919, 19.141], [8.75, 9.0, 19.397], [1.493, 8.609, 24.228], [1.492, 4.831, 22.838], [3.365, 8.839, 16.997], [4.993, 10.078, 22.833], [8.493, 3.355, 24.222], [7.034, 10.162, 17.36], [8.494, 4.829, 22.836], [4.122, 3.978, 15.575], [8.344, 7.348, 20.491], [3.245, 2.062, 24.592], [3.248, 7.314, 24.6], [6.761, 0.962, 21.084], [6.744, 5.942, 23.127], [3.308, 8.652, 20.598], [10.22, 10.488, 18.965], [10.238, 0.902, 20.918], [4.991, 4.83, 22.837], [6.74, 7.314, 24.595], [6.742, 2.063, 24.59], [3.24, 6.159, 20.988], [6.793, 3.503, 20.55], [4.99, 7.355, 22.64], [6.683, 6.104, 20.92], [4.991, 2.104, 22.636], [10.24, 2.061, 24.595], [1.493, 10.079, 22.835], [3.243, 0.693, 23.121], [1.49, 7.357, 22.646], [3.282, 3.513, 20.9], [8.475, 2.426, 20.601], [8.495, 8.607, 24.226], [3.34, 4.816, 19.405], [3.242, 9.755, 24.648], [1.49, 2.106, 22.638], [4.992, 3.355, 24.222], [10.245, 9.754, 24.651], [10.241, 7.312, 24.604], [1.645, 7.548, 20.507], [10.243, 5.945, 23.13], [1.524, 2.365, 20.486], [1.492, 3.357, 24.224], [6.745, 0.692, 23.12], [3.242, 5.945, 23.129], [6.814, 10.07, 19.502], [1.912, 6.41, 18.793], [6.3, 4.984, 16.748], [5.302, 0.975, 19.06], [6.651, 4.771, 18.881], [5.035, 7.521, 20.517], [5.013, 2.29, 20.528], [6.742, 4.503, 24.65], [6.744, 8.635, 20.958], [8.193, 6.181, 18.814], [10.261, 6.555, 20.804], [4.961, 6.2, 18.886], [10.243, 4.502, 24.652], [2.116, 7.345, 16.993], [3.241, 4.503, 24.652], [0.482, 7.872, 16.127], [5.493, 5.052, 11.694], [10.362, 3.605, 12.68], [7.324, 6.089, 13.713], [5.638, 7.714, 16.839], [10.242, 4.853, 18.556], [8.88, 2.048, 12.164], [4.152, 1.98, 12.103], [9.981, 0.009, 11.28], [10.159, 3.501, 20.461], [3.303, 10.25, 18.839], [6.565, 2.729, 12.152], [0.976, 4.522, 9.557], [9.641, 0.582, 17.055], [3.296, 4.792, 11.78], [0.521, 6.685, 14.136], [3.756, 6.634, 15.756], [4.414, 0.022, 13.177], [2.572, 7.513, 11.837], [9.415, 5.341, 13.866], [8.215, 3.42, 18.308], [1.727, 5.337, 16.202], [1.727, 3.755, 18.912], [8.89, 8.951, 16.25]]}, "run_times": ["melt and quench of 2 cells with the learned potential PET-MAD, 64 runs (168 atoms): 3,001 to 10,819 s each on 4 vCPUs (AMD EPYC, Intel Xeon).", "r²SCAN relaxation, 126 runs (168 atoms): 140 to 1,086 s each on 16 vCPUs (AMD EPYC, Intel Xeon).", "HSE06 single point, 4 runs (168 atoms): 629 to 934 s each on 16 vCPUs (AMD EPYC, Intel Xeon)."]}